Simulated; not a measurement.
{"formula": "Cs2CdFe3F12", "space_group": "C2/m", "property": "refractive index and optical absorption", "method": {"name": "r²SCAN+U by independent particles, moved to HSE06's gap, without excitons, local fields, phonons or spin–orbit coupling", "program": "dft", "known_error": "We have no test on magnets, and in our tests on 54 other crystals with direct gaps over 1.2 eV, it missed the refractive index measured below the gap by 3% on average."}, "notes": ["In a magnet one shift for all transitions is crude, and those within an ion's own shell, which colour many such crystals, are missing.", "The onsets share the error of HSE06's gap. In our tests on 44 magnetic insulators of 3d metals, HSE06 missed the measured gap, mostly an edge of absorption, by 0.7 eV on average, and was usually too wide.", "Coordinates of k are in the reciprocal axes of the conventional cell.", "The remaining notes are on the crystal's structure and ground state.", "In our tests on five chlorides and bromides, the gap in r²SCAN with a U was up to 1.5 eV too narrow. We have tested no fluoride, whose gap may be several eV too narrow.", "r²SCAN+U can choose the wrong magnetic order, or give one to a crystal that really has none.", "With a U, an order of the d orbitals can distort a crystal far more than it really does."], "caution": "Some of these results are doubtful; see the notes after them.", "structure": {"cell": {"a": 12.925, "b": 7.589, "c": 7.461, "beta": 124.84}, "sites": [["Cs", "4i", 0.3785, 0, 0.1457], ["Cd", "2a", 0, 0, 0], ["Fe", "2c", 0, 0, 0.5], ["Fe", "4f", 0.25, 0.25, 0.5], ["F", "4i", 0.0886, 0, 0.8209], ["F", "4i", 0.2939, 0, 0.5428], ["F", "8j", 0.1133, 0.2132, 0.5277], ["F", "8j", 0.138, 0.2178, 0.1876]], "relaxed_in": "r²SCAN+U (U = 2.5 eV on Fe)", "starting_structure": "a calculated one from the Alexandria database"}, "values": {"refractive_index_at_long_wavelengths": 1.56, "electronic_permittivity": 2.44, "refractive_index_at_589_nm": 1.58, "refractive_index_at_589_nm_by_polarisation": {"nearly perpendicular to the ab plane": 1.56, "at 7° from b": 1.57, "at 6° from a": 1.62}, "birefringence_at_long_wavelengths": 0.061, "birefringence_at_589_nm": 0.059, "abbe_number": null, "onset_of_direct_absorption_at_1_per_μm_eV": 1.29, "onset_above_band_gap_eV": 0.0, "onset_of_direct_absorption_at_10_per_μm_eV": 5.75, "direct_absorption_at_589_nm_per_μm": 0, "efficiency_of_an_ideal_solar_cell_0.5_μm_thick_by_direct_absorption_percent": 5.3}, "ground_state": {"method": "r²SCAN+U", "program": "dft", "energy_above_hull_meV_per_atom": 8, "magnetic_order": "ferrimagnetic", "kind_of_order_is_decided_in_this_method": false}, "notes_on_the_results": {"notes": ["Every transition is moved up by 0.58 eV, which makes the least direct gap 1.29 eV, as in HSE06. That is also its band gap, to within 0.02 eV.", "The transition across r²SCAN+U's least direct gap, at the zone-boundary point k = (0.5, 0.5, 0), is weak: its Kane energy 2|p|²/m is 0.01 eV, as a mean over polarisations. That is summed over the 2 transitions within about 0.03 eV of the lowest. No transition at that point up to 3.0 eV higher has a mean Kane energy of 1 eV.", "Some polarisation reaches 1 per μm at 1.29 eV, but from 1.40 to 2.25 eV none does, and only at 4.33 eV do they all. The first polarisation lies at 24° from a and the last at 59° from c, 62° apart. In between, the strongest absorption falls back to 0.00 per μm, at 1.65 eV.", "Up to 8 eV, the mean ε₂, smoothed by 0.1 eV, has peaks of 0.25 at 2.5 eV, 0.24 at 3.4 eV, 1.7 at 6.0 eV and 0.82 at 7.4 eV.", "The mean index doesn't rise from 656 nm to 486, where it is 1.57 and 1.39, so it has no Abbe number.", "Sunlight (AM1.5G) offers 36.2 mA/cm² above the band gap of 1.28 eV, of which a film 500 nm thick on a mirror, with no reflection at its front, absorbs 6.1. With only the radiative loss of a perfect absorber with that gap, a film's efficiency would be 5.3%.", "A weaker band lies below the main absorption, and the onset at 1 per μm may be either's.", "The remaining notes are on the crystal's structure and ground state.", "The crystal's relaxation began in space group R-3m with 18 atoms in the primitive cell, and didn't keep that symmetry.", "The magnetic order is undecided, since the lowest states are too close to rank with confidence."]}, "run_times": {"this_property": ["HSE06 single point with band energies (18 atoms, 3×3×3 k-mesh, bands at 8 k-points, spin-polarised): 50 s on 16 vCPUs (AMD EPYC).", "r²SCAN+U single point with independent-particle optics (18 atoms, 128 k-points, 163 bands, k·p interpolation between the k-points, spin-polarised): 2.0 min on 16 vCPUs (Intel Xeon).", "r²SCAN+U single point with independent-particle optics (18 atoms, 128 k-points, 1 k-point for the optics, 40 empty bands, spin-polarised): 97 s on 16 vCPUs (Intel Xeon).", "Together these used 71 vCPU-minutes."]}}